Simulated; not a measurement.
{"formula": "Pt4ZnAl3", "space_group": "I4/mmm", "property": "optical response and colour of a metal", "method": {"name": "r²SCAN", "program": "dft", "known_error": "In our tests on 21 metals, its reflectance near 633 nm missed the measured one by 4 percentage points in the median, but by 19 to 28 in copper, TiN and AuAl₂, and in an earlier test by 38 in VN."}, "notes": ["The spectrum is that of independent particles, without local fields or spin–orbit coupling. The free electrons' damping isn't calculated, but taken as 0.1 eV. The transitions between bands are smeared by 0.1 eV, and their lifetimes, which would smooth peaks and dips, are left out.", "A reflectance is a flat surface's at normal incidence, and the colour is that of its mirror reflection in daylight. They and ε are means over polarisations. The film is free-standing and has that mean ε, and the sunlight is AM1.5G. The sphere is far smaller than the wavelength, and a value for a range is a mean over photon energy.", "The lowest plasmon is taken as the first energy at which ε₁ rises through zero with an ε₂ under 2, or under 5 if that zero is sharp. The strongest peak of energy loss can lie far higher. Over 8 eV ε₁ often grazes zero, so the plasmon can be many eV wide, and another zero could have counted. Its energy hasn't been tested against measurement."], "structure": {"cell": {"a": 4.004, "c": 14.262}, "sites": [["Pt", "8g", 0, 0.5, 0.1282], ["Zn", "2a", 0, 0, 0], ["Al", "2b", 0, 0, 0.5], ["Al", "4e", 0, 0, 0.2484]], "relaxed_in": "r²SCAN", "starting_structure": "a calculated one from the Alexandria database"}, "values": {"unscreened_plasma_energy_of_free_electrons_eV": 6.92, "least_unscreened_plasma_energy_over_polarisations_eV": 5.65, "polarisation_of_plasmon_and_onset": "along c", "lowest_plasmon_eV": 19.15, "interband_onset_eV": null, "reflectance_percent": {"450 nm": 45, "550 nm": 44, "633 nm": 49, "650 nm": 51}, "permittivity_at_633_nm": {"ε1": -1.5, "ε2": 8.6}, "interband_ε2": {"0.5 eV": 31, "0.75 eV": 17, "1 eV": 11, "1.25 eV": 9.0, "1.5 eV": 7.4, "2 eV": 8.3, "3 eV": 12, "5 eV": 6.0}, "plasmonic_quality_−ε1/ε2_at_633_nm": 0.18, "colour_CIELAB": {"L*": 73, "a*": 3, "b*": 0, "C*": 3}, "sunlight_absorbed_by_an_opaque_piece_percent": 37, "daylight_through_a_10_nm_film_percent": 38, "width_of_hyperbolic_range_eV": 0.0, "absorption_of_a_small_sphere_in_water_um2_per_um3": {"400 to 700 nm": 17, "700 to 1350 nm": 7.4}, "mean_interband_ε2_from_800_to_2500_nm": 14}, "ground_state": {"method": "r²SCAN", "program": "dft", "energy_above_hull_meV_per_atom": 80, "magnetic_order": "none"}, "notes_on_the_results": {"notes": ["The free electrons' plasma energy is 6.92 eV (5.7 across c and 8.9 along c). The plasmon is given for light polarised along c, where the crystal conducts best. That polarisation's ε₁ first rises through zero at 5.08 eV, but with an ε₂ of 4.7 that is too damped to count as a plasmon. With such a loss a zero counts only if its width is under a fifth of its energy, and this one's width is 3.30 eV. The lowest zero that is sharp, or has little loss, is the plasmon at 19.15 eV.", "Up to 8 eV, the mean ε₂ of the transitions between bands has local peaks of 13 at 2.8 eV and 7.5 at 6.7 eV. For light polarised along c, the ε₂ of the transitions between bands is already over 1 at 0.3 eV, the lowest energy that is looked at, so no onset is given. A clear window, in which it stays under 1 just above the plasmon, is looked for only where the plasmon lies under 5 eV.", "At 633 nm, by axis, ε is 2.9 + 9.7i across c and −10 + 6.5i along c. Depending on the polarisation, it reflects 37% across c and 74% along c, a contrast of 37 points.", "Between 0.5 and 5 eV, a small sphere of it in water absorbs with its most prominent peak at 4.88 eV, where its cross-section for each volume is 63 μm² per μm³ and ε is −0.68 + 4.8i for the polarisation that absorbs most. The sphere's plasmon needs ε₁ near −3.5 and a small ε₂.", "From 1.77 eV to 4.06 eV, ε₁ is negative for one polarisation and positive for another, and that is the widest of several such stretches. But to count as hyperbolic it has to be larger in size than ε₂ in both, and no such range is 0.05 eV wide. Within that stretch it comes nearest at 2.14 eV, where ε is 4.3 + 11i across c and −5.5 + 8.8i along c."]}, "run_times": {"this_property": ["r²SCAN single point with independent-particle optics (8 atoms, 512 k-points, 104 bands, k·p interpolation between the k-points): 2.1 min on 4 vCPUs (AMD EPYC)."]}}